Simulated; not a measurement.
{"material": "Pm-3m YZn(100) on P2₁/m Ir₄Si₅(001)", "family": "joints between two conductors", "design": {"substrate": "Ir4Si5", "film": "YZn", "fit": 1}, "method": "One abrupt interface between two stoichiometric slabs in vacuum, at 0 K, with the film strained to the substrate. Indices are on the axes of each space group's standard setting. Each crystal was relaxed beforehand in r²SCAN+rVV10 in VASP. The learned potential PET-MAD ranked its faces and endings, and with D3 chose the arrangement, and but for magnetic metals and some other magnets set the film's thinning and inner displacements and each slab's far face, which DFT holds as they are. r²SCAN+rVV10 in our DFT code (PAW, 480 eV, dipole correction) relaxed up to 6 Å on each side of the interface, and the same atoms of each slab alone, for up to three pairs of endings. The values are those of the pair with the highest work of separation less the cost of its two cuts, which is the potential's less what the bare slabs gain in DFT.", "check_against_measurements": {"summary": "The works were compared with published values for 30 pairs. The 6 pairs of solid elements, whose values rest on estimated surface energies, were 0.27 J/m² off (root mean square), but the 24 of a metal on a carbide, nitride or boride, mostly measured as liquid drops and then raised by 28% (the median by which the solid metals' calculated surface energies exceed their liquids' measured surface tensions), were 1.3 J/m² too high on average, and their differences hardly beat predicting none (1.15 against 1.26 J/m²). The work functions of 41 faces, nearly all of elements, were 0.31 eV off, and 0.11 eV too low on average. Works between other compounds, and the distance, are unchecked. About a fifth of the library was added after this comparison: most of its magnets, ordered alloys and semimetals, every crystal of over 24 atoms, and those with Pr, Nd or a noble gas.", "properties": {"work of separation": {"bar": "missed, with an error in a change of 1.18 J/m², against a bar of 0.45 and 1.44 for predicting no change", "least_change_taken_as_resolved": "1.45 J/m²"}, "contact potential": {"bar": "missed, with an error in a change of 0.41 eV, against a bar of 0.30 and 0.82 for predicting no change", "least_change_taken_as_resolved": "0.45 eV"}}}, "warnings": ["Nothing tests how far the two crystals would react in time, or whether this interface could be grown. Other faces, endings or oxygen contents can give very different values."], "caution": "Some of these results are doubtful; see the notes after them.", "substrate": {"formula": "Ir4Si5", "space_group": "P2_1/m", "lattice_lengths_A": [5.893, 3.611, 12.346], "face": "(001)", "cells_in_the_ending": 1, "outer_planes_before_relaxing": "Si, Si at 1.0 Å, Ir₂ at 1.6 Å, Si at 2.7 Å", "on_the_relaxed_bare_face": "each element's outermost atom lies at a depth of 0.0 Å for Si and 1.4 Å for Ir", "bare_work_function_eV": 4.37}, "film": {"formula": "YZn", "space_group": "Pm-3m", "lattice_lengths_A": [3.553, 3.553, 3.553], "face": "(100)", "cells_in_the_ending": 1, "outer_planes_before_relaxing": "Y, Zn at 1.8 Å", "on_the_relaxed_bare_face": "each element's outermost atom lies at a depth of 0.0 Å for Y and 1.6 Å for Zn", "note": "The lattice lengths are the unstrained crystal's, and the bare levels the strained film's.", "bare_work_function_eV": 3.16}, "fit": "5 cells of YZn(100) on 3 of Ir₄Si₅(001), with [010] along [010], in 63.8 Å² and 94 atoms; the film is strained by +1.7% and −0.5% in the plane and −0.5% along its normal", "values": {"work_of_separation_J_per_m2": 3.31, "shortest_distance_across_A": 2.72, "contact_potential_eV": -1.21}, "standard_errors": {"work_of_separation_J_per_m2": 0.1, "contact_potential_eV": 0.18, "shortest_distance_across_A": 0.01}, "definitions": {"work_of_separation_J_per_m2": "The energy to part the interface into two relaxed slabs, with the film still strained.", "shortest_distance_across_A": "The shortest distance between an atom of the substrate and one of the film.", "contact_potential_eV": "The film's work function less the substrate's, on the bare faces that join.", "standard_errors": "Rough allowances for tied endings, a field in a slab, charge in r²SCAN's bands or a semimetal's gap on the k-mesh. They aren't statistical, and leave out the method's own error."}, "search": ["the learned potential PET-MAD, with D3's dispersion, relaxed 48 placings of 6 pairs of endings, and has a work of separation of 3.50 J/m² for this one", "Ir₄Si₅ ends, before relaxing and in one cell of its face, in Si, Si at 1.0 Å, Ir₂ at 1.6 Å, Si at 2.7 Å", "YZn ends, before relaxing and in one cell of its face, in Y, Zn at 1.8 Å"], "other_endings": ["in the same DFT with Ir₄Si₅ ending in Ir, Si at 0.3 Å, Si at 1.1 Å, Si at 2.1 Å, which ranks 0.14 J/m² behind: contact potential −1.96 eV and work of separation 3.32 J/m², with a bare work function of 5.12 eV for Ir₄Si₅ and Y–Si nearest across (its joined cell's furthest atom, of Y, moved 1.88 Å; less sure, for a rearranged joined cell)", "in the same DFT with Ir₄Si₅ ending in Si, Ir at 0.3 Å, Ir at 1.5 Å, Si at 1.9 Å, which ranks 0.20 J/m² behind: contact potential −1.56 eV and work of separation 3.12 J/m², with a bare work function of 4.72 eV for Ir₄Si₅ and Y–Si nearest across (its joined cell's furthest atom, of Y, moved 1.84 Å; less sure, for a rearranged joined cell)", "another pair of endings ties with the first, in this ranking or in the potential's alone, so its values could have come first"], "bonding": "shortest distance across 2.72 Å (Y–Si, the film's atom first); contacts within 1.17 times their covalent radii and 0.7 Å of both atoms' shortest: Y–Si 25.1 per nm² at 2.72–3.16 Å, Y–Ir 6.3 per nm² at 3.26–3.46 Å", "structure": {"cell_A": [[3.611, 0.0, 0.0], [0.0, 17.68, 0.0], [0.0, 0.0, 38.4]], "symbols": "Si Ir Ir Si Si Si Ir Ir Si Si Ir Ir Si Si Ir Ir Si Si Si Ir Ir Si Si Si Ir Ir Si Si Ir Ir Si Si Ir Ir Si Si Si Ir Ir Si Si Si Ir Ir Si Si Ir Ir Si Si Ir Ir Si Si Zn Y Zn Y Zn Y Zn Y Zn Y Zn Y Zn Y Zn Y Zn Y Zn Y Zn Y Zn Y Zn Y Zn Y Zn Y Zn Y Zn Y Zn Y Zn Y Zn Y", "substrate_atoms": 54, "positions_from_the_learned_potential_A": [[2.71, 0.5, 6.7], [0.9, 4.96, 7.06], [2.71, 2.45, 8.12], [0.9, 0.92, 8.47], [0.9, 4.14, 9.22], [2.71, 1.44, 10.24], [0.9, 0.13, 10.81], [2.71, 3.71, 10.85], [0.9, 2.41, 11.92], [2.71, 5.32, 12.68], [0.9, 0.67, 13.55], [2.7, 3.03, 13.52], [0.9, 4.31, 14.46], [2.7, 1.36, 15.24], [0.89, 0.06, 16.22], [2.68, 3.58, 16.2], [0.87, 2.35, 17.09], [2.72, 5.25, 17.79], [2.71, 6.39, 6.7], [0.9, 10.85, 7.06], [2.71, 8.35, 8.12], [0.9, 6.82, 8.47], [0.9, 10.03, 9.22], [2.71, 7.34, 10.24], [0.9, 6.02, 10.81], [2.71, 9.6, 10.85], [0.9, 8.31, 11.92], [2.71, 11.2, 12.73], [0.9, 6.58, 13.6], [2.71, 8.96, 13.65], [0.91, 10.22, 14.61], [2.72, 7.26, 15.37], [0.91, 5.89, 16.32], [2.72, 9.5, 16.45], [0.91, 8.09, 17.13], [2.74, 11.45, 17.89], [2.71, 12.28, 6.7], [0.9, 16.75, 7.06], [2.71, 14.24, 8.12], [0.9, 12.71, 8.47], [0.9, 15.93, 9.22], [2.71, 13.23, 10.24], [0.9, 11.91, 10.81], [2.71, 15.49, 10.85], [0.9, 14.2, 11.92], [2.7, 17.06, 12.68], [0.91, 12.47, 13.65], [2.71, 14.82, 13.61], [0.9, 16.08, 14.49], [2.72, 13.24, 15.42], [0.93, 11.91, 16.44], [2.69, 15.53, 16.39], [0.88, 14.24, 17.13], [2.69, 0.02, 17.67], [2.75, 7.84, 31.7], [0.94, 9.6, 30.12], [2.75, 7.84, 28.33], [0.95, 9.61, 26.58], [2.75, 7.84, 24.81], [0.94, 9.61, 23.09], [2.75, 8.04, 21.3], [0.94, 9.71, 19.34], [2.75, 4.3, 31.7], [0.94, 6.07, 30.12], [2.75, 4.3, 28.33], [0.95, 6.07, 26.58], [2.75, 4.3, 24.81], [0.94, 6.14, 23.14], [2.75, 4.53, 21.51], [0.92, 6.3, 19.68], [2.75, 0.76, 31.7], [0.94, 2.53, 30.12], [2.75, 0.77, 28.33], [0.95, 2.54, 26.58], [2.75, 0.77, 24.81], [0.92, 2.49, 22.82], [2.76, 0.37, 21.28], [2.65, 2.6, 19.34], [2.75, 14.91, 31.7], [0.94, 16.67, 30.12], [2.75, 14.91, 28.33], [0.95, 16.68, 26.58], [2.75, 14.91, 24.81], [0.96, 16.61, 23.07], [2.75, 14.92, 21.29], [0.88, 16.33, 19.24], [2.75, 11.37, 31.7], [0.94, 13.14, 30.12], [2.75, 11.38, 28.33], [0.95, 13.14, 26.58], [2.75, 11.38, 24.81], [0.93, 13.14, 23.08], [2.76, 11.27, 21.46], [1.03, 12.96, 19.69]], "relaxed_positions_A": [[2.71, 0.5, 6.7], [0.9, 4.96, 7.06], [2.71, 2.45, 8.12], [0.9, 0.92, 8.47], [0.9, 4.14, 9.22], [2.71, 1.44, 10.24], [0.9, 0.13, 10.81], [2.71, 3.71, 10.85], [0.9, 2.41, 11.92], [2.71, 5.31, 12.69], [0.9, 0.68, 13.56], [2.71, 3.02, 13.52], [0.9, 4.32, 14.44], [2.71, 1.37, 15.23], [0.9, 0.06, 16.28], [2.71, 3.55, 16.21], [0.9, 2.39, 17.11], [2.72, 5.25, 17.76], [2.71, 6.39, 6.7], [0.9, 10.85, 7.06], [2.71, 8.35, 8.12], [0.9, 6.82, 8.47], [0.9, 10.03, 9.22], [2.71, 7.34, 10.24], [0.9, 6.02, 10.81], [2.71, 9.6, 10.85], [0.9, 8.31, 11.92], [2.71, 11.19, 12.75], [0.9, 6.59, 13.59], [2.71, 8.94, 13.65], [0.91, 10.22, 14.59], [2.71, 7.26, 15.35], [0.91, 5.88, 16.32], [2.72, 9.48, 16.44], [0.91, 8.07, 17.18], [2.72, 11.38, 17.86], [2.71, 12.28, 6.7], [0.9, 16.75, 7.06], [2.71, 14.24, 8.12], [0.9, 12.71, 8.47], [0.9, 15.93, 9.22], [2.71, 13.23, 10.24], [0.9, 11.91, 10.81], [2.71, 15.49, 10.85], [0.9, 14.2, 11.92], [2.71, 17.07, 12.7], [0.9, 12.48, 13.65], [2.71, 14.82, 13.62], [0.9, 16.11, 14.5], [2.72, 13.23, 15.39], [0.91, 11.89, 16.44], [2.71, 15.48, 16.38], [0.9, 14.2, 17.15], [2.71, -0.14, 17.72], [2.73, 7.78, 31.72], [0.92, 9.55, 30.13], [2.73, 7.79, 28.35], [0.92, 9.56, 26.6], [2.73, 7.79, 24.83], [0.92, 9.57, 23.15], [2.73, 8.0, 21.38], [0.91, 9.69, 19.36], [2.73, 4.25, 31.72], [0.92, 6.02, 30.13], [2.73, 4.25, 28.35], [0.92, 6.02, 26.6], [2.73, 4.25, 24.83], [0.93, 6.1, 23.16], [2.73, 4.44, 21.51], [0.91, 6.24, 19.68], [2.73, 0.71, 31.72], [0.92, 2.48, 30.13], [2.73, 0.72, 28.35], [0.92, 2.48, 26.6], [2.73, 0.72, 24.83], [0.92, 2.43, 22.87], [2.73, 0.32, 21.32], [2.71, 2.49, 19.29], [2.73, 14.86, 31.72], [0.92, 16.62, 30.13], [2.73, 14.86, 28.35], [0.92, 16.63, 26.6], [2.73, 14.86, 24.83], [0.93, 16.58, 23.14], [2.73, 14.87, 21.41], [0.91, 16.24, 19.31], [2.73, 11.32, 31.72], [0.92, 13.09, 30.13], [2.73, 11.32, 28.35], [0.92, 13.09, 26.6], [2.73, 11.32, 24.83], [0.92, 13.06, 23.12], [2.73, 11.2, 21.5], [0.94, 12.93, 19.74]], "largest_force_eV_per_A": 0.026}, "notes_on_the_results": {"warnings": ["The joined cell has rearranged, moving an atom of Y in YZn by 1.8 Å, and another search could end elsewhere."]}, "run_times": ["structure search with the learned potential PET-MAD and D3 (94 atoms): 313 s on 16 vCPUs (AMD EPYC).", "r²SCAN+rVV10 relaxation of a slab in our DFT code, 7 runs (40 to 94 atoms): 50 to 388 s each on 16 vCPUs (AMD EPYC, Intel Xeon).", "r²SCAN+rVV10 single point of a slab in our DFT code, 7 runs (40 to 94 atoms): 33 to 158 s each on 16 vCPUs (AMD EPYC, Intel Xeon)."]}